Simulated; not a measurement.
{"formula": "Fr2SnPoS2", "space_group": "C2/m", "property": "orbital make-up of the electronic states", "method": {"name": "r²SCAN+rVV10, with Löwdin's projections of the states", "program": "our DFT code", "known_error": "In our tests on 61 crystals, our DFT code and VASP agreed within 0.05 eV on a centre and 1 point on a share nine times in ten, but another choice of orbitals often changes a share by 10 to 60% of itself, and typically moves a centre by 0.1 eV, or by 0.3 for an early metal's d and 0.7 for a metal's p."}, "notes": ["Our DFT code projects the states on free atoms' orbitals, made orthogonal by Löwdin's method, and our own script averages over energy, so counts and shares are approximate.", "A shell's centre is the mean energy of the middle 80% of its filled states, over all its element's atoms, and its marks are the means around their 10% and 90% points. Its count includes its share of the bonds, so a formally empty shell has one too.", "Energies are from the valence-band top, and states are counted down to −17 eV. A shell may have gaps between its marks, so its centre is a mean and needn't be a level. Weight in a distant band can pull a mark far out, and the centre too.", "The shares of the highest filled and the lowest empty state are means over any states that are degenerate with them. Those within 0.3 eV can differ, since a flatter band nearby can outweigh that state.", "The rest of the states lies in shells that aren't named, such as most elements' outer s, or in no orbital, as between the atoms. At the lowest empty state it is so large that the named shells are a poor description. Most metals' empty p shells aren't projected on, so their neighbours' counts and shares take in part of that weight.", "These states are calculated without spin–orbit coupling, which would split Po 6p and Sn 5p.", "The remaining notes are on the crystal's structure and ground state.", "Nearly all the compounds of Fr and Po from which the hull is built are copies of like elements' compounds, so a missing competing phase is likelier than usual.", "Without spin–orbit coupling, the gap in r²SCAN+rVV10 of a compound of Pb, Bi or Po can be far wider than the real one, as it is in PbTe and Bi₂Te₃.", "With spin–orbit coupling a gap in r²SCAN+rVV10 is usually too narrow, so it needn't be nearer the real one than the gap without."], "values": {"filled_shells": {"Sn 5s": {"electrons_per_atom": 1.3, "centre_eV": -7.96, "lower_mark_eV": -13.4, "upper_mark_eV": -5.5}, "Sn 5p": {"electrons_per_atom": 2.1, "centre_eV": null, "lower_mark_eV": null, "upper_mark_eV": -2.1}, "Po 6p": {"electrons_per_atom": 4.7, "centre_eV": -0.99, "lower_mark_eV": -3.7, "upper_mark_eV": -0.3}, "S 3p": {"electrons_per_atom": 4.9, "centre_eV": -2.12, "lower_mark_eV": -5.0, "upper_mark_eV": -1.0}}, "shares_within_0.3_eV_of_the_valence_band_top_percent": {"Po 6p": 84, "S 3p": 8, "Sn 5p": 2, "the rest": 6}, "shares_within_0.3_eV_of_the_conduction_band_bottom_percent": {"Po 6p": 25, "Sn 5s": 25, "S 3p": 23, "Sn 5p": 2, "the rest": 25}, "shares_of_the_highest_filled_state_percent": {"Po 6p": 91, "S 3p": 4, "Sn 5p": 1, "the rest": 4}, "shares_of_the_lowest_empty_state_percent": {"Po 6p": 21, "Sn 5s": 19, "S 3p": 16, "Sn 5p": 1, "the rest": 43}}, "structure": {"cell": {"a": 14.476, "b": 7.683, "c": 10.693, "beta": 124.21}, "sites": [["Fr", "4i", 0.0715, 0, 0.3545], ["Fr", "4i", 0.26, 0, 0.1308], ["Sn", "4i", 0.3858, 0, 0.8136], ["Po", "4i", 0.41, 0, 0.573], ["S", "4g", 0, 0.2645, 0], ["S", "4i", 0.2064, 0, 0.7658]], "relaxed_in": "r²SCAN+rVV10", "starting_structure": "a guess, made by putting other elements into another crystal's structure, with its cell estimated from like compounds, by learned potentials and a fit to DFT's volumes"}, "ground_state": {"method": "r²SCAN+rVV10", "program": "our DFT code", "energy_above_hull_meV_per_atom": 11, "magnetic_order": "none"}, "notes_on_the_results": {"notes": ["Part of Sn 5p lies far down, among the s bands, which pull its lower mark down to −12.4 eV, and can pull its centre too, which comes out at −5.11 eV, so neither is given as a value."]}, "run_times": {"this_property": ["Our DFT code, r²SCAN+rVV10 single point with density of states (12 atoms, 4×4×4 k-mesh, 9×9×9 k-mesh for the density of states): 2.0 min on 16 vCPUs (Intel Xeon)."]}}